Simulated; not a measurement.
{"formula": "Mg5InSn3", "space_group": "P6_3/mcm", "property": "plasma frequency and Fermi velocity", "method": {"name": "r²SCAN", "program": "The DFT code and BoltzTraP2 26.3.1", "known_error": "In our tests on 28 metals, its plasma frequencies missed the measured ones by 13% in the median and were mostly too high, most of all in the magnets Fe and FeSn, at 1.7 and 2.6 times the measured."}, "notes": ["BoltzTraP2 interpolated the bands from 2002 irreducible k-points. The sums over the Fermi surface are at 300 K, without spin–orbit coupling. The plasma frequency is Drude's, unscreened. All electrons are taken to have one mean free path λ, which isn't calculated. Correlations that make electrons heavier are left out.", "The remaining notes are on the crystal's structure and ground state.", "r²SCAN puts grey tin, the reference for Sn, about 0.1 eV per atom too far below white tin, the metal (against the real difference in Mehl et al., arXiv:2010.07168). So a metal's formation energy can be about 0.1 eV too high for each Sn atom, as our fit to measured intermetallics also finds, with a wide scatter. That changes its energy above the hull only where elemental Sn is a competing phase."], "structure": {"cell": {"a": 8.858, "c": 6.16}, "sites": [["Mg", "4d", "1/3", "2/3", 0], ["Mg", "6g", 0.3015, 0, 0.25], ["In", "2b", 0, 0, 0], ["Sn", "6g", 0.6292, 0, 0.25]], "relaxed_in": "r²SCAN", "starting_structure": "a calculated one from the Alexandria database"}, "values": {"plasma_frequency_eV": 4.82, "rms_fermi_velocity_1e5_m_per_s": 7.64, "resistivity_times_mean_free_path_1e-16_ohm_m2": 17.5, "lowest_plasma_frequency_eV": 4.15, "highest_plasma_frequency_eV": 5.94, "resistivity_times_mean_free_path_along_best_axis_1e-16_ohm_m2": 12.5, "resistivity_times_mean_free_path_along_worst_axis_1e-16_ohm_m2": 22.0}, "ground_state": {"method": "r²SCAN", "program": "dft", "energy_above_hull_meV_per_atom": 132, "magnetic_order": "none"}, "notes_on_the_results": {"notes": ["The plasma frequency is 4.15 eV in the ab plane and 5.94 along c, with a root mean square of 4.82. On their own k-mesh, these sums have 0.35 states per eV and atom at the Fermi level.", "The resistivity times λ is 22.0 × 10⁻¹⁶ Ω m² in the ab plane and 12.5 along c, with a harmonic mean of 17.5."]}, "run_times": {"this_property": ["r²SCAN single point with band energies, 12 runs (18 atoms, 175 k-points): from 7 s (bands at 30 k-points) to 55 s (bands at 1,001 k-points) on 16 vCPUs (AMD EPYC), summing to 5.0 min.", "BoltzTraP2, band interpolation and Boltzmann transport, 6 runs (18 atoms): from 9 s (9 bands, 30 irreducible k-points) to 47 s (10 bands, 2,002 irreducible k-points) on 4 vCPUs (AMD EPYC), summing to 97 s.", "Together these used 86 vCPU-minutes."]}}